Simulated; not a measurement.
{"formula": "SrS2O6", "space_group": "R3", "property": "piezoelectric response", "method": {"name": "r²SCAN+rVV10, from the Berry phases and stresses of strained cells, the Born charges and the vibrations at Γ, at 0 K, with the response to a field in r²SCAN", "program": "dft", "known_error": "In our tests of r²SCAN on three crystals like wurtzite, d₃₃ was 2 to 20% from the measured one, and a soft crystal's coefficients, or those whose electrons' and atoms' parts largely cancel, can be much further off."}, "notes": ["The coefficients are the independent ones of one domain, in Voigt's notation, with x along a and y in the plane of a and b. e is for a held strain, and d for a free crystal. Both change sign in the inverted crystal.", "The remaining notes are on the crystal's structure and ground state.", "The gap in r²SCAN+rVV10 is typically 20 to 30% too narrow, by our tests."], "caution": "Some of these results are doubtful; see the notes after them.", "structure": {"cell": {"a": 5.883, "c": 16.484}, "sites": [["Sr", "3a", 0, 0, 0], ["S", "3a", 0, 0, 0.2676], ["S", "3a", 0, 0, 0.3981], ["O", "9b", 0.1297, 0.4009, 0.0859], ["O", "9b", 0.1393, 0.7419, 0.9128]], "relaxed_in": "r²SCAN+rVV10", "starting_structure": "a calculated one from the Alexandria database"}, "values": {"largest_longitudinal_e_C_per_m2": 0.14, "largest_longitudinal_d_pC_per_N": null, "largest_shear_d_pC_per_N": null, "size_of_hydrostatic_d_pC_per_N": 6.7, "largest_longitudinal_g_mV_m_per_N": null, "largest_thickness_coupling_k2_percent": 1.9, "largest_shear_thickness_coupling_k2_percent": 9.9, "largest_clamped_film_e31f_C_per_m2": 0.25, "largest_harvesting_figure_GPa": 1.7, "e_C_per_m2": {"e11": 0.0, "e14": 0.0, "e15": -0.01, "e22": 0.14, "e31": -0.03, "e33": -0.08}, "d_pC_per_N": null, "elastic_constants_GPa": {"C11": 31.1, "C12": 21.2, "C13": -1.5, "C33": 14.6, "C44": 2.1, "C14": -1.2, "C15": 0.7}}, "ground_state": {"method": "r²SCAN+rVV10", "program": "dft", "energy_above_hull_meV_per_atom": 138, "magnetic_order": "none"}, "notes_on_the_results": {"notes": ["Strain coefficients, for a free crystal, as calculated but too unsure to count: d₁₁ = 0.5, d₁₄ = −14.1, d₁₅ = −22.4, d₂₂ = 17.9, d₃₁ = −0.7 and d₃₃ = −5.3 pC/N.", "The longitudinal e is largest in size along (x, y, z) = (0.00, −1.00, 0.10), at −0.14 C/m². Of that, −0.01 comes from the electrons with the atoms held, and −0.13 from the atoms' shifts, to which the vibration at 175 cm⁻¹ (54% Sr, 31% O and 15% S, by kinetic energy) gives −0.27.", "A plate's most nearly longitudinal thickness vibration has a coupling k² of up to 1.9%, with the plate's normal along (x, y, z) = (0.82, 0.49, 0.28). Along it, the static permittivity with the cell held is 3.8, and the stiffness against stretching is 26 GPa. A shear thickness vibration's k² is up to 9.9%, with the normal along (x, y, z) = (−0.41, 0.76, 0.50). Its motion is along (x, y, z) = (0.82, 0.42, −0.39), with an e of 0.11 C/m² in size and a stiffness at zero field of 3.2 GPa. The static permittivity along that normal is 3.7.", "In a film that its substrate holds in the plane, the transverse coefficient e₃₁,f, which is the charge on its faces for a stretch in the plane, is up to 0.25 C/m² in size, with the film's normal along (x, y, z) = (0.00, 1.00, 0.00). With that normal, e₃₁,f is −0.25 C/m² for a stretch along (x, y, z) = (1.00, 0.00, −0.02), against +0.01 for one across that. Of the −0.25, −0.01 comes from the electrons with the atoms held, and −0.24 from the atoms' shifts, to which the vibration at 175 cm⁻¹ (54% Sr, 31% O and 15% S, by kinetic energy) gives −0.47. The harvesting figure e₃₁,f²/ε is up to 1.7 GPa, with the normal along (x, y, z) = (0.00, 1.00, 0.01), where the film's relative permittivity is 3.9.", "The strain coefficients d are too unsure to count one by one, since together they would change by more than a quarter with C₁₁, C₂₂, … C₆₆ each 1 GPa stiffer and the vibrations stiffer by their likely error. Most of that change comes from the elastic constants. So stiffened, the largest longitudinal d would be 14.2 pC/N, a plate's largest voltage coefficient g would be 382 mV m/N and the largest shear coefficient would be 27.6 pC/N. The hydrostatic coefficient, which is the polarisation that an equal pressure on all sides gives, is less sensitive, and is 6.7 pC/N in size. For a field along the polar axis, in whichever sense gives the larger result, the least of the three principal strain coefficients is 0.7 pC/N. That is no further from zero than its error of 0.8 pC/N, so its sign isn't settled.", "Those oversensitive figures came out as follows: the largest longitudinal d 22.0 pC/N, a plate's largest g 578.6 mV m/N and the largest shear coefficient 42.9 pC/N."]}, "run_times": {"this_property": ["r²SCAN+rVV10 finite-difference Γ-point phonons with their ground state (9 atoms, 4×4×4 k-mesh): 30 s on 16 vCPUs (Intel Xeon).", "r²SCAN DFPT permittivity and Born charges with their ground state (9 atoms, 4×4×4 k-mesh, further k-points of its own for the field's response): 9 s on 16 vCPUs (Intel Xeon).", "r²SCAN+rVV10 single point with Berry-phase polarisation, 5 runs (9 atoms, 5×5×5 k-mesh): 18 to 32 s each on 4 vCPUs (Intel Xeon), summing to 2.3 min.", "Together these used 20 vCPU-minutes."]}}